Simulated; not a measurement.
{"formula": "ScCu8", "space_group": "I4/mmm", "property": "orbital make-up of the electronic states", "method": {"name": "r²SCAN, with Löwdin's projections of the states", "program": "our DFT code", "known_error": "In our tests on 61 crystals, our DFT code and VASP agreed within 0.05 eV on a centre and 1 point on a share nine times in ten, but another choice of orbitals often changes a share by 10 to 60% of itself, and typically moves a centre by 0.1 eV, or by 0.3 for an early metal's d and 0.7 for a metal's p."}, "notes": ["Our DFT code projects the states on free atoms' orbitals, made orthogonal by Löwdin's method, and our own script averages over energy, so counts and shares are approximate.", "A shell's centre is the mean energy of the middle 80% of its filled states, over all its element's atoms, and its marks are the means around their 10% and 90% points. Its count includes its share of the bonds, so a formally empty shell has one too.", "Energies are from the Fermi level, and states are counted down to −12 eV, or −17 for Sc 3d. A shell may have gaps between its marks, so its centre is a mean and needn't be a level. Weight in a distant band can pull a mark far out, and the centre too.", "Densities of states are of both spins, and are converged to about 5%, except beside narrow peaks and in dips. Those at the Fermi level are averaged over about 0.1 eV, so beside a steep edge they take in its tail.", "The d shell of Sc is wide enough to take in part of the neighbours' states, so its weight in the filled states and at the Fermi level can be too high."], "caution": "Some of these results are doubtful; see the notes after them.", "values": {"filled_shells": {"Sc 3d": {"electrons_per_atom": 2.0, "centre_eV": -2.9, "lower_mark_eV": -5.3, "upper_mark_eV": -0.3}, "Cu 3d": {"electrons_per_atom": 9.8, "centre_eV": -3.26, "lower_mark_eV": -4.6, "upper_mark_eV": -2.1}}, "states_at_the_fermi_level_per_eV_per_atom": 0.36, "mean_states_per_eV_per_atom_in_ranges_from_the_fermi_level": {"−1.5 to 0 eV": 0.34, "−0.3 to 0 eV": 0.38, "0 to 0.3 eV": 0.43, "0 to 1.5 eV": 0.49}, "shares_at_the_fermi_level_percent": {"Cu 3d": 23, "Sc 3d": 23, "the rest": 54}, "states_at_the_fermi_level_per_eV_per_atom_of_its_element": {"Sc 3d": 0.75, "Cu 3d": 0.095}}, "structure": {"cell": {"a": 7.737, "c": 3.772}, "sites": [["Sc", "2a", 0, 0, 0], ["Cu", "8h", 0.3257, 0.3257, 0], ["Cu", "8i", 0.3405, 0, 0]], "relaxed_in": "r²SCAN", "starting_structure": "a calculated one from the Alexandria database"}, "ground_state": {"method": "r²SCAN", "program": "our DFT code", "energy_above_hull_meV_per_atom": 90, "magnetic_order": "none"}, "notes_on_the_results": {"notes": ["Within 1.5 eV of the Fermi level the density of states, per eV and atom and averaged over about 0.1 eV, is highest (0.62) at +1.10 eV. Within 1.5 eV of the Fermi level it is lowest (0.27) at −1.15 eV.", "The rest of the states lies in shells that aren't named, such as most elements' outer s, or in no orbital, as between the atoms. At the Fermi level it is so large that the named shells are a poor description. Most metals' empty p shells aren't projected on, so their neighbours' counts and shares take in part of that weight."]}, "run_times": {"this_property": ["Our DFT code, r²SCAN single point with density of states (9 atoms, 11×11×11 k-mesh, 19×19×19 k-mesh for the density of states): 47 s on 16 vCPUs (Intel Xeon)."]}}